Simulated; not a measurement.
{"formula": "Nb2Co12P7", "space_group": "P-6", "property": "Bader charges", "method": {"name": "r²SCAN, with Bader's analysis of the density", "program": "our DFT code", "known_error": "In our tests on over 100 crystals, our DFT code's and VASP's mean charges of an element differed by 0.01 e in the median, and by about 0.3 e at most, in perchlorates, where our DFT code's match a calculation with all the electrons."}, "notes": ["Sites are numbered by element in the order of the structure's list, and are given only where an element's atoms differ by 0.05 e or more.", "A Bader charge is not an oxidation state: in a salt it's usually smaller, and in an alloy it also counts how the atoms share the space.", "Our own script averages the atoms' charges, and gives any maximum of the density on a bond between two like atoms of a non-metal or metalloid to those atoms.", "Electrons between the atoms, as in an electride, count as an atom's unless the density has a maximum there.", "The remaining notes are on the crystal's structure and ground state.", "r²SCAN can give a metal moments that are too large, or that the real one lacks, and can choose the wrong order."], "values": {"mean_charges_e": {"Nb": 1.43, "Co": 0.14, "P": -0.65}, "charges_of_unlike_sites_e": {"Co1": 0.05, "Co2": 0.06, "Co3": 0.03, "Co4": 0.41, "P1": -0.48, "P2": -0.66, "P3": -0.69}, "mean_basin_volumes_Å3": {"Nb": 13.1, "Co": 9.8, "P": 13.0}}, "structure": {"cell": {"a": 8.804, "c": 3.498}, "sites": [["Nb", "1a", 0, 0, 0], ["Nb", "1d", "1/3", "2/3", 0.5], ["Co", "3j", 0.1013, 0.3981, 0], ["Co", "3j", 0.3895, 0.2132, 0], ["Co", "3k", 0.0541, 0.7721, 0.5], ["Co", "3k", 0.5366, 0.1047, 0.5], ["P", "1e", "2/3", "1/3", 0], ["P", "3j", 0.081, 0.6296, 0], ["P", "3k", 0.2561, 0.0437, 0.5]], "relaxed_in": "r²SCAN", "starting_structure": "a calculated one from the Materials Project"}, "ground_state": {"method": "r²SCAN", "program": "our DFT code", "energy_above_hull_meV_per_atom": 0, "magnetic_order": "ferromagnetic"}, "run_times": {"this_property": ["Our DFT code, r²SCAN single point with Bader charges (21 atoms, 504 k-points, spin-polarised): 2.1 min on 16 vCPUs (AMD EPYC)."]}}